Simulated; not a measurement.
{"formula": "KMnCl3", "space_group": "Pnma", "property": "band gap", "method": {"name": "HSE06, without phonons or spin–orbit coupling", "program": "dft", "known_error": "We have no test on such salts of divalent manganese, and in our tests on ten ionic halides without moments, to which it gave 4 to 6 eV, HSE06 was 1.1 to 2.6 eV narrower than the measured band gap."}, "notes": ["Excitations within a partly filled d shell can absorb light far below this gap.", "Coordinates of k are in the reciprocal axes of the conventional cell.", "The remaining notes are on the crystal's structure and ground state.", "r²SCAN+U can choose the wrong magnetic order, or give one to a crystal that really has none."], "caution": "The crystal's structure or ground state is in some doubt; see the notes after the results.", "structure": {"cell": {"a": 7.136, "b": 9.994, "c": 6.98}, "sites": [["K", "4c", 0.0546, 0.25, 0.4852], ["Mn", "4a", 0, 0, 0], ["Cl", "4c", 0.4917, 0.25, 0.5687], ["Cl", "8d", 0.2068, 0.5349, 0.7055]], "relaxed_in": "r²SCAN+U (U = 1.7 eV on Mn)", "starting_structure": "a calculated one from the Materials Project"}, "values": {"band_gap_eV": 5.54, "gap_type": "indirect", "valence_top_at": "zone-boundary point k = (0, 0.5, 0.5)", "conduction_bottom_at": "zone-boundary point k = (0.5, 0, 0.5)", "least_direct_gap_eV": 5.7, "least_direct_gap_at": "Γ", "sizes_of_the_largest_moments_within_atomic_spheres_μB": {"Mn": 4.49}}, "measured": ["Measured: ordered moment 4.6 μB (α, for Mn).", "Measured: ordered moment 3.78 μB (β, for Mn, spiral magnetic structure).", "Measured: ordered moment 3.78 μB (orthorhombic, for Mn, 1.4 K)."], "ground_state": {"method": "r²SCAN+U", "program": "dft", "energy_above_hull_meV_per_atom": 5, "band_gap_eV": 4.66, "magnetic_order": "antiferromagnetic"}, "notes_on_the_results": {"notes": ["The remaining notes are on the crystal's structure and ground state.", "The crystal lies 5 meV per atom above another structure of this formula, one from the Materials Project in space group Pnma too but with its atoms arranged differently."]}, "run_times": {"this_property": ["HSE06 single point with band energies (20 atoms, 18 k-points, bands at 7 k-points, spin-polarised): 97 s on 16 vCPUs (AMD EPYC)."]}}